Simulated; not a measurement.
{"property": "XPS core-level shifts at a defect", "host": "rutile GeO₂", "formula": "GeO2", "space_group": "P4_2/mnm", "defect": "Co on a site of Ge", "symbol": "Co_Ge(-1)", "charge": -1, "series": ["Core-level shifts of the host's atoms around a guest on a site of Ge in rutile GeO₂"], "method": "Every value is calculated by DFT, and not measured, in the plane-wave PAW program VASP 6.6.1. The cell has 144 sites, on a lattice from r²SCAN in our DFT code, with one mean-value k-point, a cutoff of 410 eV, a finer grid for the density than usual and the PAW files Co, Ge_d_GW and O. The start is the lowest state of this charge in an earlier search of many sites, shapes and spins, in r²SCAN and HSE06. Its relaxation is in the meta-GGA r²SCAN, as a closed shell. That state's bonds, charges and core levels are used to choose at most three atoms, within 5.5 Å of the defect. On that structure, r²SCAN, the screened hybrid HSE06 and the GGA PBEsol give each one's binding energy as the difference of two total energies (ΔSCF), without and with a whole core hole. Its electron leaves the cell, the valence electrons relax, and the atoms and the other core electrons are held. The hole has no spin, and there is no spin–orbit coupling. Such an energy holds a constant of the PAW file, so only its shift is given, from a reference in the same supercell. Our own code aligns each cell with the perfect one by its far atoms' core levels, and takes out the potential of a charged defect's images, as Kumagai and Oba's point charges (Phys. Rev. B 89, 195205) in the crystal's calculated static permittivity. Bader charges are from critic2, with the smooth valence density summed in the whole density's basins, so they can differ from all-electron ones. The warm-ups start from neutral atoms' density, which in a charged cell draws a harmless warning from VASP's mixer (BRMIX).", "definitions": "A positive shift is to a higher binding energy. It's that between two peaks of one sample, with one Fermi level, in the limit of few defects. A defect that moves the Fermi level also moves all the peaks together, which isn't counted. A charged defect's own potential is counted, with no screening by free carriers or by a nearby defect of the other sign. The initial-state part is from the Kohn–Sham core level in the ground state, and the screening part is the rest, which is negative where the electrons screen the hole better than at the reference. The final state is the one that an SCF with a closed shell reached, and there are no satellites, widths or intensities. Few atoms lie beside a dilute defect, so a shift doesn't show that its peak could be seen. A small v is a vacancy.", "lab_check": "This method missed its lab check, whose mark was a mean miss of 25%. On 36 shifts of a host's atom with one or two known bonds changed, r²SCAN's mean miss was 0.63 eV, or 56% of the measured shifts' mean size (59% in HSE06 and 52% in PBEsol). Of the 34 that were measured at 0.3 eV or more, it gave 33 the right sign and 1 almost no shift, but it gave the smaller shift of Si–H in silicon the wrong sign. All are lines of O, C, Si, Ge or As, so no metal's line was checked, and none was measured at a lone defect in a bulk crystal. They are of the same bond at a surface, at an interface or in a film, where its strain, screening and charge differ. Our shift was too large in 13 of the 14 where our defect was charged (mostly O–H), and too small in 15 of the 22 where it was neutral. On 6 shifts between two forms of a guest, mostly in heavily doped or implanted samples, r²SCAN's mean miss was 2.55 eV (89%), with every sign right. Most of that miss is from two shifts in SiO₂ between forms of opposite charge, which it made about 2.5 times too large.", "known_error": "In our tests in r²SCAN, a cell about twice as large moved 35 shifts at 16 charged defects by a mean 0.02 eV (1.5% of their mean size) and at most 0.08, and 12 shifts at 6 neutral ones by a mean 0.04 eV (6%) and at most 0.15, at a deep defect in silicon. A cutoff of 600 eV with harder PAW files for the light elements moved 20 shifts by a mean 0.01 eV (0.7%). Like atoms' core levels in the perfect cells differ by up to 0.04 eV, and mostly by under 0.01, so a shift of under 0.1 eV means little. Searching 47 defects again, with three times the random moves, found a state that was over 0.1 eV lower at 5 of their 154 stable charges (3%), all in oxides.", "notes": ["Co's own line isn't given, as this defect is the reference for Co's other forms in this crystal."], "lines": [{"line": "O 1s", "atom": "O3", "which": "the O whose bonds the defect changes most, or one of several such, which is on or near a site of its own, 1.9 Å from the nearest part of the defect", "neighbours_in_r²SCAN": "2 Ge at 1.85 to 1.86 Å and 1 Co at 1.89 Å", "Bader_charge_in_r²SCAN_e": -1.21, "against": "the line of O in the perfect crystal", "shift_eV": {"r²SCAN": -0.82, "HSE06": -0.81, "PBEsol": -0.76}, "agreement_between_methods": "The three methods agree on the sign. They span 0.06 eV, or 8% of their mean size.", "parts_in_r²SCAN_eV": {"initial_state": -0.67, "screening": -0.15}, "alignment_and_images_included_in_r²SCAN_eV": -0.26, "reference_sites_in_r²SCAN": [{"neighbours": "3 Ge at 1.88 to 1.91 Å", "Bader_charge_e": -1.29}]}, {"line": "Ge 2p", "atom": "Ge9", "which": "of the Ge at and around the defect, the one with the largest initial-state shift, which is on or near a site of its own, 2.8 Å from the nearest part of the defect", "neighbours_in_r²SCAN": "6 O at 1.85 to 1.92 Å", "Bader_charge_in_r²SCAN_e": 2.58, "against": "the line of Ge in the perfect crystal", "shift_eV": {"r²SCAN": -0.55, "HSE06": -0.53, "PBEsol": -0.55}, "agreement_between_methods": "The three methods agree on the sign. They span 0.02 eV, or 4% of their mean size.", "parts_in_r²SCAN_eV": {"initial_state": -0.52, "screening": -0.03}, "alignment_and_images_included_in_r²SCAN_eV": -0.26, "reference_sites_in_r²SCAN": [{"neighbours": "6 O at 1.88 to 1.91 Å", "Bader_charge_e": 2.58}]}], "structure_in_r²SCAN": {"shape": "One Co lies on a 6-fold site of Ge, with 6 O at 1.89 to 1.91 Å.", "largest_force_eV_per_Å": 0.02, "triplet_above_the_closed_shell_at_this_structure_and_k_point_eV": 0.7, "nearest_and_most_shifted_atoms": {"columns": "atom, x, y and z (Å from the defect's middle), Bader charge (e), and initial-state shift (eV; Ge 2p and O 1s) from its own site in the perfect crystal, or for one of the defect's own atoms from its reference", "rows": ["Co1 0.000 0.000 0.000 +1.48 –", "O2 -0.861 -0.861 -1.451 -1.21 -0.67", "O3 0.861 0.861 -1.451 -1.21 -0.67", "O4 -0.861 -0.861 1.452 -1.21 -0.67", "O5 0.861 0.861 1.452 -1.21 -0.67", "O6 1.352 -1.352 0.000 -1.20 -0.54", "O7 -1.352 1.352 0.000 -1.20 -0.54", "Ge8 0.000 0.000 -2.838 +2.58 -0.51", "Ge9 0.000 0.000 2.838 +2.58 -0.52", "O10 3.069 1.352 0.000 -1.29 -0.30", "O11 -1.352 -3.069 0.000 -1.29 -0.30", "O12 -3.069 -1.351 0.000 -1.29 -0.30", "O13 1.352 3.069 0.000 -1.29 -0.30", "Ge14 2.179 2.180 1.433 +2.58 -0.34", "Ge15 -2.179 -2.179 1.433 +2.58 -0.34", "Ge16 2.180 2.180 -1.433 +2.58 -0.34"]}, "primitive_cell_Å": ["0.0000 0.0000 2.8701", "4.4116 0.0000 0.0000", "0.0000 4.4116 0.0000"], "supercell_matrix": [[3, 0, 2], [-3, 2, 0], [-3, 0, 2]], "nearest_image_Å": 12.3}, "run_times": ["r²SCAN relaxation in VASP, with core levels and a triplet's single point (144 atoms): 1,031 s on 16 vCPUs (AMD EPYC).", "r²SCAN relaxation of the perfect cell in VASP, with core levels (144 atoms): 446 s on 16 vCPUs (AMD EPYC).", "r²SCAN single point in VASP, and its Bader charges in critic2, 2 runs (144 atoms): 471 to 536 s each on 16 vCPUs (AMD EPYC, Intel Xeon).", "r²SCAN single points without a core hole and with each, in VASP, from a semilocal warm-up, 3 runs (144 atoms): 334 to 750 s each on 16 vCPUs (Intel Xeon).", "HSE06 single point without a core hole, in VASP, from a semilocal warm-up, 2 runs (144 atoms): 1,291 to 1,467 s each on 16 vCPUs (AMD EPYC).", "HSE06 single point with a core hole, in VASP, from a semilocal warm-up, 4 runs (144 atoms): 765 to 1,969 s each on 16 vCPUs (Intel Xeon).", "PBEsol single points without a core hole and with each, in VASP, from a semilocal warm-up, 3 runs (144 atoms): 226 to 956 s each on 16 vCPUs (AMD EPYC).", "PBEsol single point without a core hole, in VASP, from a semilocal warm-up (144 atoms): 263 s on 16 vCPUs (AMD EPYC)."]}